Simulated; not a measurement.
{"step": "CH3C(CH3)NCCH2* → CH3C(CH3)NC* + CH2*", "face": "NiSi(111)", "about": "Part of a network of reactions for the thermal atomic layer deposition of NiSi on itself. The slab was cut from the crystal at rev-vdW-DF2's lattice (a = 5.156, b = 3.364, c = 5.600 Å), and is 8.2 Å thick, with its lowest 57% of atoms held and Ni and Si outermost. In rev-vdW-DF2 it had the lowest surface energy, by only 1 to 3%, of 39 endings of 9 low-index faces that aren't polar, each in its smallest cell, at chemical potentials midway between those of the film's equilibria with its two neighbouring solids. In rev-vdW-DF2's tests of this slab with Cl, CO and an adatom, a finer k-mesh than the energies' moved an energy of adsorption by up to 0.01 eV (0.8%), a wider cell (where the site was the same) by 0.009 eV (0.7%), and more held layers by 0.03 eV (2.3%), where the percentages are of those energies' mean size.", "method": "Plane-wave PAW DFT in our DFT code. rev-vdW-DF2 made the structures and vibrations, from starts that learned potentials proposed, and r²SCAN+rVV10, optB88-vdW and RPBE are single points on those structures. optB88-vdW is close kin to rev-vdW-DF2, so their agreement shows little, and RPBE has no dispersion, so it binds large fragments too weakly. A star marks what is adsorbed. Each fragment is alone in its cell on a clean face, where a film that grows is crowded and rough. Energies are electronic, with no zero-point energy unless they say so. The slab is Ni42Si48, with its lowest 51 atoms held, in a cell of 1.16 nm² by 25 Å, with a dipole correction. Its k-mesh is 2×2 shifted for structures and 3×3 shifted for energies, which are extrapolated from a Gaussian smearing of 0.2 eV. Each energy had a search for lower electronic states. rev-vdW-DF2's also tested for a magnet, and the other methods have spin only where it found one. Wavenumbers are with the slab held still, so by the reduced mass the stretch of a bond to one of its atoms is too low, by up to about half where that atom is much the lighter. Reactants and products are each at their lowest found, and apart, from runs that aren't among those timed here. Atoms count as bonded within 1.22 times the sum of their covalent radii plus 0.1 Å, and hollows of different stacking aren't told apart.", "search": "The learned potential PET-MAD began 18 scans and 40 guesses with the bonds half made, and refined the lowest, which it also tried at 24 other places. Another learned potential climbed from 32 copies of the lowest tops. DFT tried 1 of the lowest paths, and a lower one may exist. Moves between sites and conformers are taken to be faster than the step. One calculator jumped between all these structures, which is the likely cause of any warning on its trajectory's energy.", "known_errors": ["Against 15 barriers of small molecules on Ru, Rh, Ir and NiAl, derived from measurements (three are those of functionals that match molecular beams, one of them RPBE), the mean absolute error was 0.41 eV (46% of the mean size) in rev-vdW-DF2, 0.50 (55%) in r²SCAN+rVV10, 0.35 (39%) in optB88-vdW and 0.16 (18%) in RPBE. On average rev-vdW-DF2 put the 7 from the gas 0.56 eV (77%) too low, the 5 splittings on the surface 0.29 eV (31%) too low and the 3 recombinations 0.28 eV (22%) too high. In rev-vdW-DF2, 29 differences between them of over 0.2 eV (0.87 on average) were 58% off, and 86% had the right sign. So rev-vdW-DF2 missed our pass mark (0.2 eV and 25%, with differences under 50% off and 85% right in sign). RPBE met it. Trends between faces are barely tested. No measured case had a halogen, a precursor or a large ligand, or was on Mo or a silicide.", "A random 162 steps were searched again on PET-MAD alone, about three times as hard and from another seed. In rev-vdW-DF2 its top was over 0.1 eV lower (about 14% of a typical barrier) in 24, and that much higher in 11. Only 10 of the lower ones were converged saddles that lead to the products, and those were at most 0.5 eV lower.", "As a test of the program alone, VASP made r²SCAN+rVV10 single points on the same structures for 1099 steps of smaller fragments without spin. Its barriers differed from our DFT code's by a mean 0.004 eV (0.6% of their mean size), and by at most 0.03."], "outcome": "The top is a saddle that was converged on DFT's forces, with a negative curvature along its mode. DFT relaxations from its two sides gave the structures before and after it. Those could stop at 0.05 eV/Å, so either may be a shelf and no true minimum.", "top_above_the_reactants_eV": {"rev-vdW-DF2": 0.76, "r²SCAN+rVV10": 0.75, "optB88-vdW": 0.77, "RPBE": 0.73, "range": "0.04 eV, 5% of their mean size (0.02 eV without RPBE)"}, "reaction_energy_eV": {"rev-vdW-DF2": -0.2, "r²SCAN+rVV10": -0.32, "optB88-vdW": -0.24, "RPBE": -0.38, "range": "0.18 eV, 63% of their mean size (0.12 eV without RPBE)", "signs": "agree"}, "rates": {"about": "By transition-state theory, at kT/h over the highest in free energy of the top and the two sides, with no tunnelling, diffusion or count of equivalent paths. Where two fragments meet, a constant is per site, and is to be multiplied by both coverages. The adsorbate's atoms vibrate harmonically on a rigid slab, with imaginary modes and those under 50 cm⁻¹ raised to that, which understates the entropy of what is loosely bound.", "°C": [200, 300, 400], "forward": {"rev-vdW-DF2_zero_point_change_to_the_top_eV": -0.08, "rev-vdW-DF2_prefactor_over_the_top_at_300_°C_per_s": "8.0e+12", "log10_rate_constant_per_s": {"rev-vdW-DF2": [5.6, 7.0, 7.9], "r²SCAN+rVV10": [5.7, 7.0, 7.9], "optB88-vdW": [5.5, 6.9, 7.8], "RPBE": [6.0, 7.2, 8.1], "range": [0.5, 0.3, 0.3], "range_without_RPBE": [0.2, 0.1, 0.1]}}, "backward": {"rev-vdW-DF2_zero_point_change_to_the_top_eV": -0.03, "rev-vdW-DF2_prefactor_over_the_top_at_300_°C_per_s": "7.8e+11", "log10_rate_constant_per_s": {"rev-vdW-DF2": [2.0, 3.7, 5.0], "r²SCAN+rVV10": [0.8, 2.8, 4.1], "optB88-vdW": [1.6, 3.4, 4.7], "RPBE": [0.4, 2.4, 3.9], "range": [1.6, 1.3, 1.1], "range_without_RPBE": [1.2, 0.9, 0.9]}}}, "in_rev-vdW-DF2": {"apart": {"CH3C(CH3)NCCH2*": "C to 1 Ni; C to 1 Ni and 1 Si; N to 1 Si; C to 1 Si", "CH2*": "C to 2 Si", "CH3C(CH3)NC*": "C to 1 Ni and 2 Si; N to 1 Si"}, "along_the_path": {"before": {"eV_against_the_top_on_the_structures_mesh": -0.52, "parting_C1–C4_Å": 1.55, "bonded": "C to 1 Si (×2); C to 1 Ni and 1 Si; N to 1 Si"}, "top": {"eV_against_the_top_on_the_structures_mesh": 0.0, "parting_C1–C4_Å": 2.03, "bonded": "C to 1 Ni and 1 Si; C to 1 Ni and 2 Si; N to 1 Si; C to 1 Si"}, "after": {"eV_against_the_top_on_the_structures_mesh": -0.37, "parting_C1–C4_Å": 2.77, "bonded": "C to 1 Ni and 1 Si; C to 1 Ni and 2 Si; N to 1 Si; C to 1 Si"}}, "at_the_top": {"bonds_to_the_slab_Å": {"C1–Si(s)": [1.89], "C1–Ni(s)": [2.15], "C4–Ni(s)": [1.88], "C4–Si(s)": [1.89, 2.38], "N5–Si(s)": [1.84], "C6–Si(s)": [2.0]}, "own_bonds_Å": {"C4–N5": 1.37, "N5–C6": 1.48, "C6–C7": 1.52, "C6–C11": 1.53}, "bader_charge_e": -2.62, "bader_charges_e": {"C1": -0.82, "C4": -0.39, "N5": -1.35, "C6": -0.22, "C7": 0.02, "C11": 0.02}, "work_function_eV": {"clean": 4.92, "with_it": 4.29}, "d_band_centre_of_the_bonded_atoms_when_clean_eV": -2.02, "largest_move_of_a_slab_atom_Å": 0.36, "wavenumbers_cm-1": "337i 125 170 199 210 247 267 282 289 316 394 439 525 564 591 613 684 769 815 853 910 919 979 1078 1136 1150 1188 1318 1341 1362 1409 1418 1428 1439 2915 2918 2970 2983 2987 3006 3014 3051", "structure_Å": "C1 0.00 0.00 1.48; H2 -0.69 -0.60 2.09; H3 0.73 0.51 2.12; C4 1.63 -0.88 0.66; N5 2.26 -1.97 1.21; C6 3.64 -1.94 1.73; C7 3.92 -0.65 2.49; H8 3.25 -0.57 3.36; H9 3.78 0.26 1.88; H10 4.96 -0.64 2.85; C11 3.84 -3.12 2.68; H12 3.22 -2.98 3.58; H13 4.89 -3.20 2.98; H14 3.56 -4.08 2.22; Ni(s) 0.04 -1.25 -0.27; Si(s) -0.47 1.03 -0.03; Si(s) 2.21 0.54 -0.45; Si(s) 1.62 -3.15 -0.05; Si(s) 4.72 -2.12 0.05"}}, "run_times": ["a search for a fragment's poses with the learned potential PET-MAD (104 atoms): 807 s on 16 vCPUs (Intel Xeon).", "a search for a step's saddles with the learned potential PET-MAD (104 atoms): 1,121 s on 16 vCPUs (Intel Xeon).", "rev-vdW-DF2 search for a saddle and its ends in our DFT code, with the learned potential PET-MAD choosing the steps (104 atoms): 541 s on 16 vCPUs (Intel Xeon).", "rev-vdW-DF2 relaxation of a slab in our DFT code (90 atoms): 40 s on 16 vCPUs (AMD EPYC).", "rev-vdW-DF2 single point on a slab in our DFT code, with a search for lower electronic states, 3 runs (90 to 104 atoms): 27 to 1,181 s each on 16 vCPUs (AMD EPYC, Intel Xeon).", "r²SCAN+rVV10 single point on a slab in our DFT code, with a search for lower electronic states, 2 runs (90 to 104 atoms): 126 to 179 s each on 16 vCPUs (AMD EPYC).", "optB88-vdW single point on a slab in our DFT code, with a search for lower electronic states, 2 runs (90 to 104 atoms): 44 to 70 s each on 16 vCPUs (AMD EPYC).", "RPBE single point on a slab in our DFT code, with a search for lower electronic states, 2 runs (90 to 104 atoms): 29 to 38 s each on 16 vCPUs (AMD EPYC).", "searches for saddles and their ends with a learned potential, and not DFT (104 atoms): 29 s on one shared H100.", "rev-vdW-DF2 force constants of an adsorbate by finite differences in our DFT code, 3 runs (104 atoms): 358 to 687 s each on 16 vCPUs (AMD EPYC, Intel Xeon)."]}